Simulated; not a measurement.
{"formula": "AgN2HO6", "space_group": "C2/c", "property": "band gap", "method": {"name": "HSE06, without phonons or spin–orbit coupling, but for the values that name the coupling", "program": "dft", "known_error": "In our tests on crystals other than halides to which it gave 4 to 6 eV, HSE06 missed 14 measured band gaps by 0.4 eV on average, nearly always too narrow, and 28 edges of absorption by as much, either way."}, "notes": ["The nitrate ion also absorbs light near 4.1 eV, by an excitation within the ion, which a band gap leaves out (in water at 303 nm: Holliman et al., 2017, Sci. Rep. 7, 11105).", "HSE06's band edges were sought on its k-mesh, at points where the ground state's bands lie at or near their edges, and where its own levels pointed to a narrower gap. So a place that symmetry doesn't fix is usually taken from those bands, and is only rough.", "Coordinates of k are in the reciprocal axes of the conventional cell."], "caution": "The crystal's structure or ground state is in some doubt; see the notes after the results.", "values": {"band_gap_eV": 4.53, "gap_type": "indirect", "valence_top_at": "near k = (0.14, 0.03, −0.28)", "conduction_bottom_at": "near k = (0, 0.57, 0)", "least_direct_gap_eV": 4.62, "least_direct_gap_at": "near k = (0.38, 0.36, −0.47)", "band_gap_with_spin_orbit_eV": 4.49}, "structure": {"cell": {"a": 11.982, "b": 7.323, "c": 7.362, "beta": 136.56}, "sites": [["Ag", "4e", 0, 0.1688, 0.25], ["N", "8f", 0.2187, 0.44, 0.0597], ["H", "4e", 0, 0.6787, 0.25], ["O", "8f", 0.1197, 0.3102, 0.9869], ["O", "8f", 0.142, 0.0652, 0.7145], ["O", "8f", 0.1733, 0.4384, 0.4015]], "relaxed_in": "r²SCAN+rVV10", "starting_structure": "a calculated one from the Alexandria database"}, "ground_state": {"method": "r²SCAN+rVV10", "program": "dft", "energy_above_hull_meV_per_atom": 33, "band_gap_eV": 3.04, "magnetic_order": "none"}, "notes_on_the_results": {"notes": ["The gap with spin–orbit coupling is HSE06's, less the 0.04 eV that the coupling takes from the gap in r²SCAN on this structure.", "The remaining notes are on the crystal's structure and ground state.", "The crystal's relaxation moved far from the starting structure.", "The crystal's strongest bonds, judged by their lengths, formed chains before its relaxation, and now form a three-dimensional network."]}, "run_times": {"this_property": ["HSE06 single point with band energies (20 atoms, 3×3×3 k-mesh, bands at 8 k-points): 30 s on 16 vCPUs (Intel Xeon).", "r²SCAN single point (20 atoms, 45 k-points): 13 s on 4 vCPUs (Intel Xeon).", "r²SCAN single point (20 atoms, 180 k-points): 12 s on 16 vCPUs (Intel Xeon).", "r²SCAN single point with band energies, 2 runs (20 atoms, 45 k-points): 11 s (bands at 47 k-points) and 12 s (bands at 100 k-points) on 16 vCPUs (Intel Xeon).", "r²SCAN single point with band energies (20 atoms, 45 k-points, bands at 30 k-points): 12 s on 4 vCPUs (Intel Xeon).", "r²SCAN+SOC single point with band energies (20 atoms, 45 k-points, with a search for the band edges over many further k-points): 29 s on 16 vCPUs (Intel Xeon).", "Together these used 27 vCPU-minutes.", "Of these, the runs added for a study of the band edges with spin–orbit coupling (methods run: r²SCAN, r²SCAN+SOC) used 19 vCPU-minutes.", "A calculation may also rest on runs that weren't added for it."]}}